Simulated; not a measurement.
{"material": "AlN with Fe on 4.17% of the cation sites, stress-free", "series": ["AlN with 2 X on cation sites, in a cell of 48 formula units, stress-free: the element X changes", "AlN with n Fe on cation sites, in a cell of 48 formula units, stress-free: the number n changes"], "method": "Plane-wave PAW DFT in our DFT code, with static nuclei, in a neutral periodic cell of 48 formula units, Al46Fe2N48. Structures were searched with the learned potential PET-MAD, which also proposed the steps, and relaxed on r²SCAN+rVV10's forces at the k-point (¼, ¼, ¼). Values in r²SCAN, PBEsol and LDA are each relaxed again in that functional, on its own lattice, and HSE06's are single points on the r²SCAN+rVV10 structures. Energies, gaps and charges are taken on four k-points that include Γ, after a search for lower electronic states, which also tries spin in the main method, and in the others if the gap is narrow. A gap is between the last filled and the first empty level there, a defect's included. The smooth cutoff is centred at 570 eV, or 510 eV in HSE06. The cell's size and c/a are free, and it keeps its hexagonal or cubic shape. The cations are in one fixed quasi-random arrangement. The moments of Fe start high and parallel, and there is no Hubbard U. The search for lower states seldom changes that order, though opposed moments can lie lower, and by unlike amounts in different structures. Coordinations are Hoppe's effective ones, with their weighted bond lengths. The layered structure is the wurtzite's own cell, relaxed with each column's mean buckling held at zero, so it needn't be a minimum. Rock salt and zinc blende have a quasi-random arrangement of their own. Two cells' levels are lined up by the mean electrostatic potential at their N atoms. There is no vibrational, surface or interface energy.", "known_errors": ["The checks against measurements give mean differences, for r²SCAN+rVV10 unless another method is named. Our marks were set beforehand. A value's is in brackets, and changes between compositions or stresses have to be within 50% of their size, with 80% going the right way.", "The lattice constant a, against AlScN and GaScN films: 0.8% off on 13 values (mark 1%); the changes are 31% off; 9 of 9 go the right way. This met our marks.", "The ratio c/a, against AlScN, AlBN, GaScN and ZnMgO films: 0.9% off on 20 values (mark 1.5%); the changes are 33% off; 12 of 12 go the right way. This met our marks.", "The HSE06 gap, against AlScN, AlBN, AlYN and ZnMgO films: 12% off on 13 values (mark 10%); the changes are 39% off; 7 of 8 go the right way. This missed our marks.", "The dopant's share past which rock salt is lower than wurtzite, against where it first appears in films: 33% off on 4 values (mark 25%). This missed our marks. It's 49% against 35 to 40% in AlScN, 37% against 58% in ZnMgO, and 19% against 30% in AlCrN.", "Other dopants weren't checked, nor the effects of vacancies or strain.", "VASP's r²SCAN+rVV10 differs by 1% on 7 energies (of 339 meV per formula unit on average).", "In undoped crystals, on 33 energies (of 350 meV per formula unit on average), the differences from the RPA are 3% for r²SCAN+rVV10, 5% for r²SCAN, 9% for PBEsol, 6% for LDA and 4% for HSE06.", "A doped cell's stress-free phases are searched twice, the second time harder. So a lower form may remain.", "Another quasi-random arrangement of the dopants changed 36 energies between phases by 5% on average, and 27 meV per formula unit at most."], "doubts": ["Some of these results are doubtful; see the notes after them."], "energy_over_the_wurtzite_phase_meV_per_formula_unit": {"layered hexagonal (held flat)": {"r²SCAN+rVV10": 213.7, "r²SCAN": 223.7, "PBEsol": 181.3, "LDA": 165.4, "HSE06": 212.3, "methods_agree_on_the_sign": "yes"}, "rock salt": {"r²SCAN+rVV10": 305.5, "r²SCAN": 347.5, "PBEsol": 195.3, "LDA": 157.0, "HSE06": 295.7, "methods_agree_on_the_sign": "yes"}, "zinc blende": {"r²SCAN+rVV10": 44.6, "r²SCAN": 45.0, "PBEsol": 39.7, "LDA": 39.6, "HSE06": 49.9, "methods_agree_on_the_sign": "yes"}}, "lowest_of_these": {"r²SCAN+rVV10": "wurtzite", "r²SCAN": "wurtzite", "PBEsol": "wurtzite", "LDA": "wurtzite", "HSE06": "wurtzite"}, "changes": {"from": "AlN, stress-free", "the layered hexagonal (held flat) phase's energy over the wurtzite phase's, in meV per formula unit": {"r²SCAN+rVV10": -3.7, "r²SCAN": -3.7, "PBEsol": -3.4, "LDA": -15.8, "HSE06": -3.6, "methods_agree_on_the_sign": "yes"}, "the rock salt phase's energy over the wurtzite phase's, in meV per formula unit": {"r²SCAN+rVV10": 4.6, "r²SCAN": 5.3, "PBEsol": -13.4, "LDA": -37.0, "HSE06": 5.3, "methods_agree_on_the_sign": "no"}, "the zinc blende phase's energy over the wurtzite phase's, in meV per formula unit": {"r²SCAN+rVV10": -3.3, "r²SCAN": -3.3, "PBEsol": -4.8, "LDA": -5.5, "HSE06": -2.4, "methods_agree_on_the_sign": "yes"}, "the wurtzite phase's gap, in eV": {"r²SCAN+rVV10": -2.69, "r²SCAN": -2.7, "PBEsol": -2.9, "LDA": -3.43, "HSE06": -1.83, "methods_agree_on_the_sign": "yes"}, "the wurtzite phase's last filled and first empty levels, in eV": {"HSE06": [0.35, -1.48]}}, "phases": {"wurtzite": {"search": "PET-MAD relaxed 51 starts, of which 51 kept this phase, and r²SCAN+rVV10 refined 2.", "r²SCAN+rVV10": {"a_A": 3.109, "c_A": 4.982, "c_over_a": 1.602, "mean_u": 0.3816, "least_and_most_buckling_of_a_column_A": [0.55, 0.6], "volume_per_cation_site_A3": 20.85, "by_element": {"Al": {"coordination": 4.0, "bond_A": 1.889, "bader_charge_e": 2.5}, "Fe": {"coordination": 4.0, "bond_A": 1.958, "bader_charge_e": 1.53}, "N": {"coordination": 4.0, "bond_A": 1.892, "bader_charge_e": -2.46}}, "moment_muB": 10.0}, "r²SCAN": {"a_A": 3.112, "c_A": 4.988}, "PBEsol": {"a_A": 3.117, "c_A": 4.991}, "LDA": {"a_A": 3.092, "c_A": 4.951}, "gap_eV": {"r²SCAN+rVV10": 2.2, "r²SCAN": 2.2, "PBEsol": 1.21, "LDA": 0.99, "HSE06": 3.8}}, "layered hexagonal (held flat)": {"r²SCAN+rVV10": {"a_A": 3.295, "c_A": 4.145, "c_over_a": 1.258, "mean_u": 0.5, "least_and_most_buckling_of_a_column_A": [0.0, 0.0], "volume_per_cation_site_A3": 19.49, "by_element": {"Al": {"coordination": 4.7, "bond_A": 1.946, "bader_charge_e": 2.53}, "Fe": {"coordination": 4.8, "bond_A": 2.012, "bader_charge_e": 1.57}, "N": {"coordination": 4.7, "bond_A": 1.948, "bader_charge_e": -2.49}}, "moment_muB": 10.0}, "r²SCAN": {"a_A": 3.298, "c_A": 4.152}, "PBEsol": {"a_A": 3.305, "c_A": 4.155}, "LDA": {"a_A": 3.284, "c_A": 4.085}, "gap_eV": {"r²SCAN+rVV10": 1.31, "r²SCAN": 1.32, "PBEsol": 0.33, "LDA": 0.0, "HSE06": 2.7}, "last_filled_and_first_empty_levels'_shifts_from_the_wurtzite_phase_eV": {"HSE06": [0.93, -0.17]}}, "rock salt": {"search": "PET-MAD relaxed 51 starts, of which 51 kept this phase, and r²SCAN+rVV10 refined 2.", "r²SCAN+rVV10": {"a_A": 4.045, "volume_per_cation_site_A3": 16.55, "by_element": {"Al": {"coordination": 6.0, "bond_A": 2.02, "bader_charge_e": 2.54}, "Fe": {"coordination": 6.0, "bond_A": 2.076, "bader_charge_e": 1.31}, "N": {"coordination": 6.0, "bond_A": 2.022, "bader_charge_e": -2.49}}, "moment_muB": 2.0}, "r²SCAN": {"a_A": 4.05}, "PBEsol": {"a_A": 4.055}, "LDA": {"a_A": 4.007}, "gap_eV": {"r²SCAN+rVV10": 1.45, "r²SCAN": 1.06, "PBEsol": 0.11, "LDA": 0.0, "HSE06": 2.59}, "last_filled_and_first_empty_levels'_shifts_from_the_wurtzite_phase_eV": {"HSE06": [0.78, -0.44]}}, "zinc blende": {"search": "PET-MAD relaxed 51 starts, of which 51 kept this phase, and r²SCAN+rVV10 refined 2.", "r²SCAN+rVV10": {"a_A": 4.372, "volume_per_cation_site_A3": 20.89, "by_element": {"Al": {"coordination": 4.0, "bond_A": 1.89, "bader_charge_e": 2.49}, "Fe": {"coordination": 4.0, "bond_A": 1.956, "bader_charge_e": 1.5}, "N": {"coordination": 4.0, "bond_A": 1.893, "bader_charge_e": -2.45}}, "moment_muB": 10.0}, "r²SCAN": {"a_A": 4.377}, "PBEsol": {"a_A": 4.381}, "LDA": {"a_A": 4.347}, "gap_eV": {"r²SCAN+rVV10": 2.23, "r²SCAN": 2.23, "PBEsol": 1.22, "LDA": 1.01, "HSE06": 3.53}, "last_filled_and_first_empty_levels'_shifts_from_the_wurtzite_phase_eV": {"HSE06": [-0.03, -0.3]}}}, "r²SCAN+rVV10_structure_of_the_wurtzite_phase": {"cell_A": [[9.327, 0.0, 0.0], [0.0, 10.769, 0.0], [0.0, 0.0, 9.964]], "fractional_positions": {"Al": "0.9998 0.0002 0.0001; 0.1663 0.2503 0.9999; 0.0005 0.1668 0.2500; 0.1665 0.4168 0.2500; 0.9994 0.0004 0.5003; 0.1658 0.2511 0.5003; 0.0001 0.1667 0.7501; 0.1666 0.4169 0.7501; 0.9999 0.5000 0.0000; 0.1666 0.7494 0.0002; 0.0007 0.6663 0.2504; 0.1662 0.9162 0.2484; 0.9995 0.4999 0.5001; 0.1662 0.7489 0.5002; 0.0001 0.6664 0.7500; 0.1657 0.9161 0.7511; 0.3332 0.0001 0.9994; 0.5002 0.2502 0.0001; 0.3328 0.1673 0.2487; 0.4993 0.4158 0.2503; 0.5008 0.2507 0.5002; 0.3332 0.1677 0.7510; 0.4997 0.4166 0.7500; 0.3333 0.4999 0.0000; 0.4996 0.7499 0.9986; 0.3325 0.6663 0.2502; 0.5000 0.9175 0.2488; 0.3334 0.4998 0.4999; 0.4995 0.7494 0.5012; 0.3330 0.6665 0.7500; 0.5009 0.9165 0.7510; 0.6670 0.0003 0.0000; 0.8335 0.2499 0.0001; 0.6667 0.1668 0.2498; 0.8341 0.4157 0.2502; 0.6675 0.0003 0.5002; 0.8334 0.2497 0.5000; 0.6666 0.1667 0.7501; 0.8337 0.4162 0.7501; 0.6668 0.4994 0.9986; 0.8338 0.7503 0.9987; 0.8338 0.9180 0.2504; 0.6672 0.4989 0.5011; 0.8343 0.7507 0.5009; 0.6669 0.6665 0.7493; 0.8334 0.9170 0.7500", "Fe": "0.3331 0.0002 0.4997; 0.6667 0.6666 0.2499", "N": "0.0002 0.0009 0.1904; 0.1662 0.2506 0.1904; 0.0002 0.1668 0.4409; 0.1661 0.4175 0.4408; 0.0002 0.0001 0.6909; 0.1666 0.2503 0.6909; 0.0001 0.1667 0.9405; 0.1666 0.4169 0.9407; 0.9999 0.4999 0.1907; 0.1667 0.7493 0.1905; 0.9994 0.6660 0.4410; 0.1610 0.9136 0.4384; 0.9999 0.4999 0.6907; 0.1665 0.7499 0.6907; 0.0001 0.6663 0.9403; 0.1661 0.9162 0.9417; 0.3328 0.0006 0.1906; 0.4999 0.2495 0.1905; 0.3332 0.1727 0.4386; 0.5005 0.4172 0.4409; 0.3331 0.0001 0.6971; 0.5000 0.2500 0.6908; 0.3332 0.1673 0.9415; 0.4996 0.4166 0.9404; 0.3333 0.4998 0.1909; 0.4943 0.7525 0.1882; 0.3333 0.6665 0.4410; 0.5055 0.9138 0.4386; 0.3333 0.5000 0.6906; 0.4996 0.7502 0.6917; 0.3330 0.6663 0.9402; 0.5006 0.9169 0.9412; 0.6670 0.0004 0.1904; 0.8339 0.2493 0.1908; 0.6666 0.1667 0.4407; 0.8334 0.4161 0.4409; 0.6667 0.0001 0.6908; 0.8334 0.2497 0.6906; 0.6667 0.1669 0.9407; 0.8338 0.4163 0.9405; 0.6668 0.4941 0.1885; 0.8390 0.7531 0.1886; 0.6673 0.6660 0.4473; 0.8335 0.9170 0.4410; 0.6668 0.4993 0.6917; 0.8339 0.7504 0.6916; 0.6669 0.6665 0.9405; 0.8333 0.9171 0.9403"}}, "notes_on_the_results": {"doubts": ["The cell's net moment differs between the layered phase and the wurtzite phase, at 6 against 10 μB in LDA, so the energy between them includes a change of spins.", "The search for electronic states lowered the rock salt phase by 1.09 eV a cell in PBEsol. The lower energy is used, but the atoms weren't relaxed again in that state.", "The cell's net moment differs between the rock salt phase and the wurtzite phase, at 2 against 10 μB in r²SCAN+rVV10, 2 against 10 μB in PBEsol and 2 against 10 μB in LDA, so the energy between them includes a change of spins."]}, "run_times": ["one phase's search with PET-MAD, and its r²SCAN+rVV10 relaxations in our DFT code, 6 runs (96 atoms): 107 to 214 s each on 8 vCPUs (AMD EPYC, AMD EPYC 9755, Intel Xeon).", "one route's r²SCAN+rVV10 relaxations and elastic bands in our DFT code, with starts and steps from PET-MAD (96 atoms): 834 s on 8 vCPUs (AMD EPYC 9755).", "r²SCAN+rVV10 single points in our DFT code, with a search for lower electronic states and Bader charges (96 atoms): 1,427 s on 8 vCPUs (AMD EPYC 9755).", "the phases, bands and saddle relaxed again in r²SCAN, in our DFT code, with steps from PET-MAD (96 atoms): 1,675 s on 8 vCPUs (Intel Xeon Platinum 8375C).", "r²SCAN single points in our DFT code, with a search for lower electronic states (96 atoms): 1,330 s on 8 vCPUs (AMD EPYC 9755).", "the phases, bands and saddle relaxed again in PBEsol, in our DFT code, with steps from PET-MAD (96 atoms): 404 s on 8 vCPUs (AMD EPYC 9755).", "PBEsol single points in our DFT code, with a search for lower electronic states (96 atoms): 659 s on 8 vCPUs (AMD EPYC 9755).", "the phases, bands and saddle relaxed again in LDA, in our DFT code, with steps from PET-MAD (96 atoms): 932 s on 8 vCPUs (AMD EPYC 9755).", "LDA single points in our DFT code, with a search for lower electronic states (96 atoms): 613 s on 8 vCPUs (Intel Xeon Platinum 8488C).", "HSE06 single points in our DFT code, with a search for lower electronic states (96 atoms): 91 s on one H100."]}